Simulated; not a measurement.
{"formula": "Ge", "space_group": "Fd-3m", "property": "point defect", "of": {"defect": "Mo on Ge's site"}, "method": {"name": "HSE06 supercell at one k-point, with the atoms relaxed from where r²SCAN left them after a search in PBEsol, and corrected for its size, with r²SCAN's changes of energy in a larger supercell of 128 atoms", "program": "VASP 6.6.1, with our DFT code for the band gap and the permittivities, and pydefect 0.10.1 for the correction", "known_error": "Twelve levels of V to Ni in five semiconductors, none an oxide or halide, lay 0.2 eV too near the valence band on average and up to 0.75; those tests had no larger supercell, no relaxation in the hybrid and no 4d or 5d guest. This method failed a later check on impurities in Ge, which was that check's only host with a gap under 1 eV. It missed 9 of 19 measured levels, and we allowed at most a fifth. With each missed one put at a band edge, it was off by 31% of the gap on average, and a guess of mid-gap by 24%. That leaves out 11 more, which it hadn't settled or hadn't been run for."}, "notes": ["Where Mo has a partly filled d or f shell, its levels are less sure, since its starting structures and spins come from semilocal functionals, and a hybrid too can misplace such a shell.", "Each charge's spin was chosen at a k-point that splits degenerate levels, and in PBEsol unless another came close there, so a higher one may be the true one. Only the nearest neighbours are listed, so longer bonds may be left out."], "caution": "Some of these results are doubtful; see the notes after them.", "values": {"host_band_gap_eV": 0.77, "stable_charges": [0], "further_charges_may_be_stable": true, "transition_levels": []}, "structure": {"origin_choice": 2, "cell": {"a": 5.673}, "sites": [["Ge", "8a", 0.125, 0.125, 0.125]], "relaxed_in": "r²SCAN", "starting_structure": "a measured one from the Crystallography Open Database"}, "ground_state": {"method": "r²SCAN", "program": "our DFT code", "energy_above_hull_meV_per_atom": 0, "magnetic_order": "none"}, "notes_on_the_results": {"notes": ["Charges from +2 to −4 were calculated, in a supercell of 54 atoms whose images lie 12.0 Å apart. There, at one mean-value k-point, away from Γ, VASP relaxed 33 defect structures with PBEsol, and then, with r²SCAN, the best at each charge that the defect held. A relaxation stops, often at its first step in the second functional, once it is predicted to gain under 4 meV more in the first or 8 meV in the second, and that gain is counted. One that runs out of steps may have up to 50 meV left. The size correction (after Kumagai and Oba) uses a static permittivity of 17.5. Across a direct gap of only 0.37 eV that permittivity may be too large, and so the correction too small.", "VASP then relaxed the perfect cell and seven of the defect's structures in HSE06, on the same lattice. The perfect cell's atoms hardly moved. The valence-band top is the perfect cell's highest level, moved by r²SCAN's step from its k-point to the true top, and the gap of 0.8 eV is HSE06's by our DFT code.", "With r²SCAN, VASP also relaxed the states that are stable or nearly so in a larger supercell, of 128 atoms whose images lie 16.0 Å apart, and corrected them likewise. That changed their energies by +0.03 eV at 0, 0.00 eV at −1 and −0.06 eV at −2. HSE06 wasn't run in that cell, and its energies at those charges are given the same changes.", "The defect is neutral at every Fermi level, with no level found in the gap. No positive state was found to be stable in the gap. No negative state was found to be stable in the gap (though the crossing (0/−1) lies only 0.03 eV inside the conduction band).", "Counting from the valence-band top, the study from r²SCAN's energies, in the same gap, has (0/−1) at 0.66 eV.", "At a charge of 0, with two unpaired electrons and 86% of the atoms' spin on one Mo, it has 4 Ge at 2.47 to 2.50 Å, where Ge had 4 Ge at 2.46 Å.", "The defect's own relaxation in HSE06 gained 0.02 eV at +2, 0.01 eV at 0, 0.00 eV at −1, 0.00 eV at −2, 0.01 eV at −3 and 0.01 eV at −4.", "In r²SCAN another spin lay about as low at a charge of −1. The hybrid may not have been run with that spin, so such a charge may be more stable than it seems here.", "The functionals r²SCAN, HSE06 and DD-RSH-CAM disagree on whether this defect can turn negative (an acceptor level): in r²SCAN it is stable at a charge of 0 and −1; in HSE06 and DD-RSH-CAM at 0. A level counts here however deep it is, and needn't dope the crystal. Further charges may be stable in each. No level has a value in two of them. These results aren't independent: each hybrid starts from r²SCAN's structures and spins and tries no other charge, and r²SCAN takes HSE06's band edges.", "Across a series of dopants on Ge's site in this crystal, r²SCAN, HSE06 and DD-RSH-CAM mostly agree on the trend of the levels that all three give as values. Among 17 dopants, 51 pairs of those levels have the same charges and lie at least 5% of the gap apart in some functional, and all three put 48 of these pairs in the same order. That leaves out any level that one of them doesn't settle, on which they may agree less. On whether a dopant can turn positive, negative, both or neither anywhere in the gap, they agree for 21 of the 24 whose stable charges all three give.", "The remaining notes are on the crystal's structure and ground state.", "In r²SCAN, a gap as narrow as this crystal's is often half the real one, or less."]}, "run_times": {"this_property": ["Our DFT code, r²SCAN single point (2 atoms, 6×6×6 k-mesh): 4 s on 4 vCPUs (Intel Xeon).", "Our DFT code, HSE06 single point with band energies (2 atoms, 7×7×7 k-mesh, bands at 3 k-points): 10 s on 16 vCPUs (AMD EPYC).", "Our DFT code, r²SCAN single point with band energies (2 atoms, 7×7×7 k-mesh, bands at 4 k-points): 5 s on 4 vCPUs (Intel Xeon).", "Our DFT code, r²SCAN DFPT Γ-point phonons, permittivity and Born charges with their ground state (2 atoms, 9×9×9 k-mesh, further k-points of its own for the field's response): 20 s on 4 vCPUs (Intel Xeon).", "pydefect, finite-size charge corrections, 45 runs: 1 to 4 s each on 4 vCPUs, summing to 1.7 min.", "Its runs, timed or not, include those on the perfect crystal, and the semilocal search for the defect's structures."]}}